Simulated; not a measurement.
{"step": "CH3CH2CH2CH* → CH3CH2CH2C* + H*", "face": "HfSi(210)", "about": "Part of a network of reactions for the thermal atomic layer deposition of HfSi on itself. The slab was cut from the crystal at rev-vdW-DF2's lattice (a = 6.878, b = 3.778, c = 5.234 Å), and is 6.0 Å thick, with its lowest 42% of atoms held and Si outermost. In rev-vdW-DF2 it had the lowest surface energy of 39 endings of 9 low-index faces that aren't polar, each in its smallest cell, at chemical potentials midway between those of the film's equilibria with its two neighbouring solids. In rev-vdW-DF2's tests of this slab with Cl, CO and an adatom, a finer k-mesh than the energies' moved an energy of adsorption by up to 0.004 eV (0.2%), a wider cell (where the site was the same) by 0.009 eV (0.5%), and more held layers by 0.07 eV (4.1%), where the percentages are of those energies' mean size.", "method": "Plane-wave PAW DFT in our DFT code. rev-vdW-DF2 made the structures and vibrations, from starts that learned potentials proposed, and r²SCAN+rVV10, optB88-vdW and RPBE are single points on those structures. optB88-vdW is close kin to rev-vdW-DF2, so their agreement shows little, and RPBE has no dispersion, so it binds large fragments too weakly. A star marks what is adsorbed. Each fragment is alone in its cell on a clean face, where a film that grows is crowded and rough. Energies are electronic, with no zero-point energy unless they say so. The slab is Hf24Si24, with its lowest 20 atoms held, in a cell of 1.07 nm² by 25 Å, with a dipole correction. Its k-mesh is 2×2 shifted for structures and 3×3 for energies, which are extrapolated from a Gaussian smearing of 0.2 eV. Each energy had a search for lower electronic states. rev-vdW-DF2's also tested for a magnet, and the other methods have spin only where it found one. Wavenumbers are with the slab held still, so by the reduced mass the stretch of a bond to one of its atoms is too low, by up to about half where that atom is much the lighter. Reactants and products are each at their lowest found, and apart, from runs that aren't among those timed here. Atoms count as bonded within 1.22 times the sum of their covalent radii plus 0.1 Å, and hollows of different stacking aren't told apart.", "search": "The learned potential PET-MAD began 18 scans and 40 guesses with the bonds half made, and refined the lowest, which it also tried at 24 other places. Another learned potential climbed from 32 copies of the lowest tops. DFT tried 3 of the lowest paths, and a lower one may exist. Moves between sites and conformers are taken to be faster than the step. One calculator jumped between all these structures, which is the likely cause of any warning on its trajectory's energy.", "known_errors": ["Against 15 barriers of small molecules on Ru, Rh, Ir and NiAl, derived from measurements (three are those of functionals that match molecular beams, one of them RPBE), the mean absolute error was 0.41 eV (46% of the mean size) in rev-vdW-DF2, 0.50 (55%) in r²SCAN+rVV10, 0.35 (39%) in optB88-vdW and 0.16 (18%) in RPBE. On average rev-vdW-DF2 put the 7 from the gas 0.56 eV (77%) too low, the 5 splittings on the surface 0.29 eV (31%) too low and the 3 recombinations 0.28 eV (22%) too high. In rev-vdW-DF2, 29 differences between them of over 0.2 eV (0.87 on average) were 58% off, and 86% had the right sign. So rev-vdW-DF2 missed our pass mark (0.2 eV and 25%, with differences under 50% off and 85% right in sign). RPBE met it. Trends between faces are barely tested. No measured case had a halogen, a precursor or a large ligand, or was on Mo or a silicide.", "A random 162 steps were searched again on PET-MAD alone, about three times as hard and from another seed. In rev-vdW-DF2 its top was over 0.1 eV lower (about 14% of a typical barrier) in 24, and that much higher in 11. Only 10 of the lower ones were converged saddles that lead to the products, and those were at most 0.5 eV lower.", "As a test of the program alone, VASP made r²SCAN+rVV10 single points on the same structures for 1099 steps of smaller fragments without spin. Its barriers differed from our DFT code's by a mean 0.004 eV (0.6% of their mean size), and by at most 0.03."], "outcome": "The top is a saddle that was converged on DFT's forces, with a negative curvature along its mode. DFT relaxations from its two sides gave the structures before and after it. Those could stop at 0.05 eV/Å, so either may be a shelf and no true minimum.", "top_above_the_reactants_eV": {"rev-vdW-DF2": 1.11, "r²SCAN+rVV10": 1.22, "optB88-vdW": 1.13, "RPBE": 1.15, "range": "0.11 eV, 10% of their mean size (0.11 eV without RPBE)"}, "reaction_energy_eV": {"rev-vdW-DF2": 0.4, "r²SCAN+rVV10": 0.44, "optB88-vdW": 0.4, "RPBE": 0.47, "range": "0.07 eV, 16% of their mean size (0.04 eV without RPBE)", "signs": "agree"}, "rates": {"about": "By transition-state theory, at kT/h over the highest in free energy of the top and the two sides, with no tunnelling, diffusion or count of equivalent paths. Where two fragments meet, a constant is per site, and is to be multiplied by both coverages. The adsorbate's atoms vibrate harmonically on a rigid slab, with imaginary modes and those under 50 cm⁻¹ raised to that, which understates the entropy of what is loosely bound.", "°C": [200, 300, 400], "forward": {"rev-vdW-DF2_zero_point_change_to_the_top_eV": -0.16, "rev-vdW-DF2_prefactor_over_the_top_at_300_°C_per_s": "1.4e+13", "log10_rate_constant_per_s": {"rev-vdW-DF2": [3.0, 4.9, 6.1], "r²SCAN+rVV10": [1.9, 3.9, 5.3], "optB88-vdW": [2.8, 4.6, 6.0], "RPBE": [2.5, 4.4, 5.8], "range": [1.1, 1.0, 0.8], "range_without_RPBE": [1.1, 1.0, 0.8]}}, "backward": {"rev-vdW-DF2_zero_point_change_to_the_top_eV": -0.04, "rev-vdW-DF2_prefactor_over_the_top_at_300_°C_per_s": "8.2e+12", "log10_rate_constant_per_s": {"rev-vdW-DF2": [5.8, 7.1, 8.0], "r²SCAN+rVV10": [5.0, 6.5, 7.5], "optB88-vdW": [5.5, 6.8, 7.8], "RPBE": [6.0, 7.3, 8.2], "range": [1.0, 0.8, 0.7], "range_without_RPBE": [0.8, 0.6, 0.5]}}}, "in_rev-vdW-DF2": {"apart": {"CH3CH2CH2CH*": "C to 2 Hf and 1 Si; H to 1 Hf (×2); C to 1 Hf", "CH3CH2CH2C*": "C to 2 Hf and 1 Si; C to 1 Hf; H to 1 Hf", "H*": "H to 2 Hf"}, "along_the_path": {"before": {"eV_against_the_top_on_the_structures_mesh": -1.09, "parting_C1–H2_Å": 1.12, "bonded": "C to 2 Hf and 1 Si; H to 1 Hf (×2); C to 1 Hf"}, "top": {"eV_against_the_top_on_the_structures_mesh": 0.0, "parting_C1–H2_Å": 1.77, "bonded": "C to 2 Hf and 1 Si; H to 1 Hf (×2); C to 1 Hf"}, "after": {"eV_against_the_top_on_the_structures_mesh": -0.72, "parting_C1–H2_Å": 2.69, "bonded": "C to 2 Hf and 1 Si; H to 2 Hf; C to 1 Hf; H to 1 Hf"}}, "at_the_top": {"bonds_to_the_slab_Å": {"C1–Si(s)": [1.86], "C1–Hf(s)": [2.25, 2.3], "H2–Hf(s)": [1.95], "C3–Hf(s)": [2.71], "H5–Hf(s)": [2.22]}, "own_bonds_Å": {"C1–C3": 1.5, "C3–H5": 1.16, "C3–C6": 1.53, "C6–C9": 1.53}, "bader_charge_e": -1.59, "bader_charges_e": {"C1": -1.34, "C3": 0.01, "C6": 0.06, "C9": 0.03}, "work_function_eV": {"clean": 4.4, "with_it": 4.04}, "d_band_centre_of_the_bonded_atoms_when_clean_eV": 1.42, "largest_move_of_a_slab_atom_Å": 0.23, "wavenumbers_cm-1": "1096i 32 51 114 154 201 252 368 385 470 532 577 761 808 866 984 1052 1076 1097 1205 1247 1292 1316 1361 1429 1439 1447 1448 1451 2314 2916 2927 2934 2957 2997 3011", "structure_Å": "C1 0.00 0.00 0.82; H2 1.70 -0.48 0.81; C3 -0.81 -0.23 2.06; H4 -0.63 -1.25 2.45; H5 -1.94 -0.28 1.82; C6 -0.66 0.80 3.18; H7 -0.92 1.80 2.78; H8 -1.40 0.58 3.97; C9 0.75 0.82 3.75; H10 0.84 1.56 4.57; H11 1.02 -0.16 4.16; H12 1.49 1.08 2.98; Hf(s) 0.96 -1.21 -0.82; Hf(s) -1.98 0.13 -0.36; Si(s) 0.28 1.67 0.05"}}, "run_times": ["a search for a fragment's poses with the learned potential PET-MAD (60 atoms): 367 s on 16 vCPUs (Intel Xeon).", "a search for a step's saddles with the learned potential PET-MAD (60 atoms): 360 s on 16 vCPUs (AMD EPYC).", "rev-vdW-DF2 search for a saddle and its ends in our DFT code, with the learned potential PET-MAD choosing the steps (60 atoms): 1,634 s on 16 vCPUs (Intel Xeon).", "rev-vdW-DF2 relaxation of a slab in our DFT code (48 atoms): 69 s on 16 vCPUs (Intel Xeon).", "rev-vdW-DF2 single point on a slab in our DFT code, with a search for lower electronic states, 3 runs (48 to 60 atoms): 46 to 390 s each on 16 vCPUs (AMD EPYC, Intel Xeon).", "r²SCAN+rVV10 single point on a slab in our DFT code, with a search for lower electronic states, 2 runs (48 to 60 atoms): 94 to 405 s each on 16 vCPUs (AMD EPYC, Intel Xeon).", "optB88-vdW single point on a slab in our DFT code, with a search for lower electronic states, 2 runs (48 to 60 atoms): 55 to 57 s each on 16 vCPUs (AMD EPYC, Intel Xeon).", "RPBE single point on a slab in our DFT code, with a search for lower electronic states, 2 runs (48 to 60 atoms): 33 to 40 s each on 16 vCPUs (AMD EPYC).", "searches for saddles and their ends with a learned potential, and not DFT (60 atoms): 14 s on one shared H100.", "rev-vdW-DF2 force constants of an adsorbate by finite differences in our DFT code, 2 runs (60 atoms): 644 to 1,620 s each on 16 vCPUs (AMD EPYC, Intel Xeon)."]}